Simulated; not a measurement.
{"formula": "KNa2HfF8", "space_group": "P2/m", "property": "magnetocrystalline anisotropy and orbital moments", "method": {"name": "r²SCAN with spin–orbit coupling, by second variation with a local stand-in for r²SCAN's exchange–correlation kernel in the spins' response", "program": "dft", "known_error": "Our tests hardly cover such a crystal, and so don't give its error."}, "notes": ["Orbital moments are means over a site's atoms, within atomic spheres, in second variation, and positive where parallel to the atom's spin.", "With so heavy an element, second variation can be a third off a self-consistent result.", "The finest k-mesh has 288 points, with 201 empty bands and a smearing of 0.05 eV.", "The anisotropy is for 0 K, and includes the dipolar energy. We haven't tested the orbital moments against measurements.", "The remaining notes are on the crystal's structure and ground state.", "Where the moments lie on non-metals, the gap in r²SCAN can be far narrower than a hybrid functional's.", "r²SCAN can choose the wrong magnetic order, or give one to a crystal that really has none."], "caution": "Some of these results are doubtful; see the notes after them.", "structure": {"cell": {"a": 4.716, "b": 7.47, "c": 5.251, "beta": 90.14}, "sites": [["K", "1a", 0, 0, 0], ["Na", "2l", 0.5, 0.2693, 0.5], ["Hf", "1b", 0, 0.5, 0], ["F", "2m", 0.2093, 0, 0.5309], ["F", "2n", 0.2473, 0.5, 0.689], ["F", "4o", 0.2349, 0.3035, 0.1513]], "relaxed_in": "r²SCAN", "starting_structure": "a calculated one from the Alexandria database"}, "values": {"anisotropy_constant_MJ_per_m3": 0.014, "anisotropy_energy_meV_per_magnetic_atom": 0.0082, "easy_axis": "[1 0 0.19]", "direction_is_clear_of_the_known_error": false, "orbital_moments_μB": {"spins along [1 0 0.19]": {"F1": 0.0}, "spins along [−0.24 0 1]": {"F1": 0.005}}}, "ground_state": {"method": "r²SCAN", "program": "dft", "energy_above_hull_meV_per_atom": 50, "magnetic_order": "antiferromagnetic"}, "notes_on_the_results": {"notes": ["In the calculated order, spins are parallel out to 2.00 Å, and opposed in all of the F1–F1 pairs at 2.76 Å. An element's sites are numbered as they come in the structure. The real crystal's pattern can be another.", "These values may be far off, even in sign, since it is an insulator in which F's moment isn't that of a d shell.", "Spin–orbit coupling is added to the collinear state by second variation. In r²SCAN the spin moments within atomic spheres are F1 ±0.47 μB. Without spin–orbit coupling, and on a rough k-mesh, the gap is about 2.4 eV.", "The easiest direction comes out as [1 0 0.19]. Spins along [−0.24 0 1] cost 0.0082 meV per magnetic atom more, and along b, the hardest, 0.0083. The barrier between the first two is K = 0.0142 MJ/m³. K is less than semilocal functionals usually miss by in an insulator, so which direction is easier isn't settled.", "In meV per magnetic atom, the energy along [−0.24 0 1] less that along [1 0 0.19] is made of +0.0063 from spin–orbit coupling in second variation and +0.0019 from the dipolar fields of every atom's moment, an anion's too (without a sample's shape). Half the change in each element's spin–orbit energy is K +0.0000, Na +0.0000, Hf +0.0000, F +0.0064. That splits what two elements cause together equally between them, and would add up to the first part if second order were exact.", "The remaining notes are on the crystal's structure and ground state.", "Started from a learned potential's guess instead, DFT relaxes the crystal into another form, with space group P2/m and 15.89 Å³ per atom, which is 12 meV per atom lower, and which the energy above the hull doesn't count."]}, "run_times": {"this_property": ["r²SCAN single point with force-theorem magnetic anisotropy, 2 runs (24 atoms, 36 k-points, spin-polarised): 47 s and 83 s (288-point k-mesh for the non-self-consistent bands) on 16 vCPUs.", "pymatgen, Ewald sums of magnetic dipoles: 1 s on 4 vCPUs (Intel Xeon).", "Together these used 35 vCPU-minutes."]}}